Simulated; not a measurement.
{"formula": "Sr3SbBr3", "space_group": "Pm-3m", "property": "effective masses", "method": {"name": "r²SCAN+rVV10 without spin–orbit coupling or phonons, as the bare bands' conductivity masses, averaged over each edge's carriers at 300 K", "program": "The DFT code and BoltzTraP2 26.3.1", "known_error": "In our tests against HSE06 with spin–orbit coupling, r²SCAN's mean masses were 8% off for the electrons of 12 semiconductors and 13% off for the holes of nine, which were mostly too light."}, "notes": ["The distance to the next band is the least at one k-point, among the states within 0.1 eV of the edge.", "Spin–orbit coupling on its heavy atoms can change the masses markedly.", "Spin–orbit coupling splits a degenerate valence top, and in our tests on nine cubic crystals made the holes' density-of-states mass 1.8 times lighter.", "The remaining notes are on the crystal's structure and ground state.", "The gap in r²SCAN+rVV10 is typically 20 to 30% too narrow, by our tests.", "With spin–orbit coupling a gap in r²SCAN+rVV10 is usually too narrow, so it needn't be nearer the real one than the gap without."], "values": {"electron_mass_mₑ": 0.49, "electron_density_of_states_mass_mₑ": 1.2, "effective_density_of_conduction_states_at_300_K_per_cm3": 3.2e+19, "conduction_bottom_at": "Γ", "distance_to_the_next_conduction_band_eV": 0.0, "hole_mass_mₑ": 0.48, "hole_density_of_states_mass_mₑ": 1.0, "effective_density_of_valence_states_at_300_K_per_cm3": 2.5e+19, "valence_top_at": "Γ", "distance_to_the_next_valence_band_eV": 0.0}, "structure": {"cell": {"a": 6.389}, "sites": [["Sr", "3c", 0, 0.5, 0.5], ["Sb", "1b", 0.5, 0.5, 0.5], ["Br", "3d", 0.5, 0, 0]], "relaxed_in": "r²SCAN+rVV10", "starting_structure": "a calculated one, made by putting other elements into a structure from the Materials Project or the Crystallography Open Database and relaxing it with the learned potential PET-OMat"}, "ground_state": {"method": "r²SCAN+rVV10", "program": "dft", "energy_above_hull_meV_per_atom": 17, "magnetic_order": "none"}, "notes_on_the_results": {"notes": ["Three bands meet at the conduction bottom, to within 5 meV.", "Three bands meet at the valence top, to within 5 meV."]}, "run_times": {"this_property": ["r²SCAN+rVV10 single point with band energies, 3 runs (7 atoms, 32 k-points): from 9 s (bands at 19 k-points) to 14 s (bands at 76 k-points) on 4 vCPUs (Intel Xeon), summing to 37 s.", "r²SCAN+rVV10 single point with band energies, 3 runs (7 atoms, 32 k-points): from 6 s (bands at 87 k-points) to 13 s (bands at 320 k-points) on 16 vCPUs (Intel Xeon), summing to 26 s.", "BoltzTraP2, band interpolation and Boltzmann transport (7 atoms, 7 bands, 215 irreducible k-points): 8 s on 4 vCPUs (AMD EPYC).", "Together these used 9.9 vCPU-minutes."]}}